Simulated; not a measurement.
{"formula": "CsAg2TaS4", "space_group": "Ama2", "property": "spin–orbit splittings at the band edges", "method": {"name": "r²SCAN with spin–orbit coupling", "program": "dft", "known_error": "In our tests on 11 semiconductors with no atom heavier than tellurium, r²SCAN's split-off energies were typically 5% under the measured ones (in Carrier and Wei, arXiv:cond-mat/0403409), while its gaps are usually too narrow, and its spin splittings have had only one test against measurement (Sakano et al., arXiv:1205.3005)."}, "notes": ["The bands, and so the gap, were made self-consistent with spin–orbit coupling, with no atom moved.", "Coordinates of k are in the reciprocal axes of the conventional cell.", "The remaining notes are on the crystal's structure and ground state.", "r²SCAN+rVV10 puts Cu's and Ag's filled d levels too high, so such a compound's gap is typically 0.6 to 1.1 eV too narrow, and can close."], "structure": {"cell": {"a": 7.829, "b": 19.277, "c": 5.968}, "sites": [["Cs", "4b", 0.25, 0.1771, 0], ["Ag", "4a", 0, 0, 0.3146], ["Ag", "4b", 0.25, 0.3863, 0.2527], ["Ta", "4b", 0.25, 0.3843, 0.752], ["S", "4b", 0.25, 0.2883, 0.5319], ["S", "4b", 0.25, 0.4848, 0.5348], ["S", "8c", 0.0073, 0.3797, 0.9726]], "relaxed_in": "r²SCAN+rVV10", "starting_structure": "a guess, made by putting other elements into another crystal's structure, and relaxing or resizing it with learned potentials"}, "values": {"r²SCAN_gap_without_the_coupling_eV": 2.49, "r²SCAN_gap_with_the_coupling_eV": 2.42, "valence_top_at": "near k = (0.18, 0.5, 0.5)", "conduction_bottom_at": "near k = (0.33, 1, 0)", "valence_spin_splitting_meV": 24, "conduction_spin_splitting_meV": 46, "conduction_spin_splitting_coefficient_α_eV_Å": 0.19}, "ground_state": {"method": "r²SCAN+rVV10", "program": "dft", "energy_above_hull_meV_per_atom": 0, "magnetic_order": "none"}, "notes_on_the_results": {"notes": ["Without the coupling, neither edge is a threefold level that lies clear of the other bands, so no split-off energy is given.", "Spins at the valence edge: the band's two branches lie 24 meV apart. The edge lies 0.141 Å⁻¹ from the zone-boundary point k = (0, 0.5, 0.5), where time reversal makes them meet, and 17 meV higher than the band there. The mean of the two branches is higher at the edge too, and without the coupling the edge already lies 0.16 Å⁻¹ from that point. So it has been moved by something besides the splitting, and no linear coefficient describes it. Close to that point the band's branches part by 2αk, with α of 0.25 eV Å along [1 0 0] and next to nothing across it, which doesn't count as the edge's.", "Spins at the conduction edge: the band's two branches lie 46 meV apart. The edge lies 0.134 Å⁻¹ from the zone-boundary point k = (0.5, 1, 0), where time reversal makes them meet, and 13 meV lower than the band there. Near that point they part by 2αk, with a linear coefficient α of 0.19 eV Å along [1 0 0], 0.15 along [0 0 1], and next to nothing at right angles to both. The spins keep mostly to one axis, along [0 1 0]. Their component along it makes up 100% of their squared length, with each direction of k weighted by its splitting squared. But the spin–orbit field that splits the branches keeps less to one axis than the spins do, since they follow it more fully along some axes than along others. The field's share, which is the largest α² over the sum of α² along α's three principal axes, is 62%, and counts as the overall share. Rashba's pattern makes up 50% of the spins' squared length, with the same weights."]}, "run_times": {"this_property": ["r²SCAN single point, 2 runs (16 atoms): 11 s (24 k-points) and 33 s (120 k-points) on 4 vCPUs (Intel Xeon).", "r²SCAN single point with band energies, 3 runs (16 atoms, 24 k-points): from 22 s (bands at 47 k-points) to 31 s (bands at 51 k-points) on 16 vCPUs (Intel Xeon), summing to 77 s.", "r²SCAN single point with band energies (16 atoms, 24 k-points, bands at 13 k-points): 41 s on 4 vCPUs (Intel Xeon).", "r²SCAN+SOC single point with band energies (16 atoms, 24 k-points, with a search for the band edges over many further k-points): 2.8 min on 16 vCPUs (Intel Xeon).", "Together these used 71 vCPU-minutes."]}}